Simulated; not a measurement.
{"formula": "MgMnAu2O6", "space_group": "C2/c", "property": "band gap and magnetic moments under pressure", "method": {"name": "r²SCAN+U (U = 1.7 eV on Mn), from cells of slightly less and more volume with the shape and atoms relaxed, at 0 K", "program": "dft", "known_error": "In our tests of r²SCAN on nine mostly stiff crystals without moments, the gap's dE/d ln V was on average 1.0 eV from the measured one and its dE/dP 7 meV per GPa, though a soft crystal's error per GPa can be many times that, and those tests say nothing of a magnet's slopes."}, "notes": ["The slopes leave out spin–orbit coupling, which can change them.", "The remaining notes are on the crystal's structure and ground state.", "In our tests on oxides, the gap in r²SCAN with a U missed measured ones by 0.5 eV on average, and was about as often too wide as too narrow.", "r²SCAN+U can choose the wrong magnetic order, or give one to a crystal that really has none."], "caution": "Some of these results are doubtful; see the notes after them.", "values": {"gap_slope_with_pressure_meV_per_GPa": -3.4, "gap_slope_with_log_volume_eV": 0.27, "least_direct_gap_slope_with_log_volume_eV": 0.19, "log_moment_slope_with_log_volume": 0.21, "hydrostatic_bulk_modulus_GPa": 78.6}, "structure": {"cell": {"a": 10.067, "b": 9.324, "c": 5.038, "beta": 97.16}, "sites": [["Mg", "4e", 0, 0.0781, 0.25], ["Mn", "4e", 0, 0.7344, 0.25], ["Au", "8f", 0.2338, 0.3436, 0.2454], ["O", "8f", 0.1022, 0.3986, 0.9401], ["O", "8f", 0.1052, 0.0966, 0.9257], ["O", "8f", 0.1147, 0.2289, 0.4701]], "relaxed_in": "r²SCAN+U (U = 1.7 eV on Mn)", "starting_structure": "a calculated one from the Alexandria database"}, "ground_state": {"method": "r²SCAN+U", "program": "dft", "energy_above_hull_meV_per_atom": 166, "band_gap_eV": 1.16, "band_gap_with_spin_orbit_eV": 1.18, "magnetic_order": "antiferromagnetic"}, "notes_on_the_results": {"notes": ["With 2% less and more volume (steps of 0.02 in ln V), and the shape and atoms relaxed, in the same magnetic order, the pressure changes by +1.69 and −1.45 GPa, which is a bulk modulus of 78.6 GPa. Each 1% of volume changes a by 0.02%, b by 0.85% and c by 0.11%, and the angles too.", "The r²SCAN+U gap changes by −7 meV when squeezed and by +4 meV when stretched, so dE/d ln V is 0.27 eV and dE/dP is −3.4 meV per GPa.", "The least direct gap changes by −4 meV when squeezed and by +4 meV when stretched, so its dE/d ln V is 0.19 eV and its dE/dP is −2.4 meV per GPa.", "The integral of the spin density's size, which is 0.35 μB per atom, changes by −0.42% when squeezed and by +0.41% when stretched, so d ln m/d ln V is 0.21.", "A slope of under 1 eV in the volume is within the method's error, so even its sign is unsure."]}, "run_times": {"this_property": ["r²SCAN+U relaxation in a fixed cell, 9 runs (40 atoms, 96 k-points, spin-polarised): from 72 s (4 steps) to 5.8 min (5 steps) on 16 vCPUs, summing to 26 min.", "r²SCAN+U single point with band energies, 3 runs (40 atoms, 96 k-points, spin-polarised): from 49 s to 1.9 min (both of those: bands at 57 k-points) on 16 vCPUs, summing to 4.2 min.", "Together these used 8.0 vCPU-hours."]}}